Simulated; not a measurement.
{"formula": "Ba5Ge3F", "space_group": "I4/mcm", "property": "core-level shift in X-ray photoemission", "of": {"line": "Ba 3d", "reference": "barium, in space group 229"}, "method": {"name": "r²SCAN without spin–orbit coupling, with a core electron lifted to the Fermi level on one atom in a supercell of 72 atoms, and the valence electrons relaxed (ΔSCF). Our own script subtracts the reference crystal's result", "program": "VASP 6.6.1", "known_error": "In our tests on 43 lines of metals it missed the measured shifts by 0.3 eV on average, and Pd's and Pt's in intermetallics were about 0.6 too high."}, "notes": ["The sites of Ba are numbered as the structure lists them, and a value without a site is the mean over its atoms.", "A positive shift is a higher binding energy than the reference's. The initial-state part is from the level's depth in the ground state, and the screening part is positive where the hole is screened less well than in the reference. Satellites, vibrations and surfaces are left out.", "The level's depth is from the crystal's own cell, and the screening part from two runs of the supercell with the same settings, with the hole and without. There the hole's atom is a species of its own, and the others may have softer PAW files.", "The reference was calculated at its measured structure."], "values": {"binding_energy_from_the_fermi_level_eV": 779.88, "binding_energy_shift_eV": -0.62, "initial_state_part_eV": -0.96, "screening_part_eV": 0.33, "binding_energy_from_the_fermi_level_by_site_eV": {"Ba1": 780.05, "Ba2": 779.83}, "binding_energy_shift_by_site_eV": {"Ba1": -0.45, "Ba2": -0.67}, "initial_state_part_by_site_eV": {"Ba1": -0.57, "Ba2": -1.05}, "screening_part_by_site_eV": {"Ba1": 0.12, "Ba2": 0.38}, "counted_from": "the Fermi level", "reference_counted_from": "the Fermi level"}, "structure": {"cell": {"a": 8.528, "c": 16.585}, "sites": [["Ba", "4c", 0, 0, 0], ["Ba", "16l", 0.1708, 0.6708, 0.1498], ["Ge", "4a", 0, 0, 0.25], ["Ge", "8h", 0.395, 0.895, 0], ["F", "4b", 0, 0.5, 0.25]], "relaxed_in": "r²SCAN", "starting_structure": "a calculated one from the Alexandria database"}, "ground_state": {"method": "r²SCAN", "program": "our DFT code", "energy_above_hull_meV_per_atom": 11, "magnetic_order": "none"}, "run_times": {"this_property": ["VASP, r²SCAN ground state with its core levels, 2 runs: 29 s (1 atom, 15×15×15 k-mesh) and 4.2 min (18 atoms, 147 k-points) on 16 vCPUs.", "VASP, r²SCAN ΔSCF core-level binding energy from a ground state and a core-hole run, 3 runs: from 5.8 min (27 atoms, 3×3×3 k-mesh) to 24 min (72 atoms, 18 k-points) on 16 vCPUs (AMD EPYC), summing to 53 min.", "Together these used 15 vCPU-hours.", "Its runs, timed or not, include those on its reference."]}}